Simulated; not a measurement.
{"reaction": "SbH2(OSiMe3) → SbH2 + OSiMe3", "what": "Loss of OSiMe3 from dihydrido(trimethylsiloxo)antimony as a radical, in the gas", "ligands": {"OSiMe3": "trimethylsiloxo"}, "about": "Each species is calculated as one uncharged molecule in vacuum, in its lowest form found, whatever its form in a real solid, liquid or vapour. Molecules are chosen to fill series, and some have never been made.", "series": ["Loss of OSiMe3 from MH2(OSiMe3) as a radical, in the gas", "Loss of X from SbH2X as a radical, in the gas", "Loss of OSiMe3 from Sb(OSiMe3)Z2 as a radical, in the gas"], "method": {"program": "The DFT code, in Gaussian basis sets, with all electrons and scalar relativity (X2C).", "structures": "Shapes, conformers and spins were searched with the learned potential OrbMol-v2. The lowest few of each spin were then relaxed in PBE0-D3(BJ), which also gave the harmonic vibrations. That used x2c-TZVPPall on C and H, and the energies' basis on other atoms.", "energies": "Single points on those structures, each with a search for lower electronic states, in x2c-TZVPPall (quadruple zeta from K on) with added diffuse functions, and with no counterpoise correction. Open shells are unrestricted, and so is a singlet where that lowers it. Each species has the spin that is lowest in ωB97M-V, which is the main method. ωB97M(2) is a double hybrid.", "CCSD(T)": "On restricted Hartree–Fock orbitals, in x2c-TZVPPall, plus MP2's change on going to x2c-QZVPPall with added diffuse functions. Hf to Hg instead have cc-pwCVTZ-PP and cc-pwCVQZ-PP, with core potentials. The valence is correlated, with any shells just under it, and the rest is frozen. It isn't extrapolated to a complete basis.", "thermal_terms": "An ideal gas at 1 bar, of rigid rotors with PBE0-D3(BJ)'s unscaled harmonic vibrations. The entropy of modes under about 100 cm⁻¹ is damped by Grimme's formula. Only one conformer counts, so entropies and free energies of floppy molecules are rough. All the methods share these terms, and the spin–orbit shift.", "charges_and_bond_orders": "Intrinsic charges and spin populations come from the DFT code's own form of intrinsic atomic orbitals, and bond orders are Wiberg–Mayer indices in similar orbitals.", "spin_orbit_coupling": "Its shift is that of self-consistent two-component PBE0, in a triple-zeta basis with spin–orbit core potentials on heavy atoms. A light degenerate radical has its first-order lowering instead, and a free F, Cl or Br atom has its hydride's shift plus that lowering (an atom's from the DFT code's built-in PBE atom)."}, "check_against_measurements": "This reaction counts as unchecked, as the check had too few cases like it. On 36 measured main-group bond enthalpies (nearly all to H, halogens or alkyls, and none of them to Ga or In), ωB97M-V is off by a mean of 10 kJ/mol (3.1%), and passes the marks that were set beforehand.", "check_of_the_search": "Of 139 random reactions that were searched again, with 2.5 times the effort and other random starts, 0 of 263 species and 2 of 32 saddles came out over 4 kJ/mol lower. The largest fall in a barrier was 41 kJ/mol (13%). The reaction enthalpies moved by a mean of 0.1 kJ/mol (0.04%). That leaves out 1 whose repeat hadn't ended.", "products_less_reactants": {"enthalpy_at_298_K_kJ_per_mol": {"ωB97M-V": 331.1, "PBE0-D3(BJ)": 320.9, "r²SCAN-D4": 313.4, "ωB97M(2)": 341.0, "CCSD(T)": 339.2}, "agreement": "The 5 values agree on its sign. They span 28 kJ/mol, or 8% of ωB97M-V's.", "its_parts_kJ_per_mol": {"ωB97M-V electronic energy": 343.0, "spin–orbit shift": -1.8, "PBE0-D3(BJ) zero-point energy": -13.7, "heating to 298 K": 3.6}, "PBE0-D3(BJ)_entropy_at_298_K_J_per_mol_K": 162, "ωB97M-V_Gibbs_energy_at_1_bar_kJ_per_mol": {"298 K": 283, "500 K": 248, "700 K": 214}, "D3(BJ)_dispersion's_part_of_PBE0's_value_kJ_per_mol": 12.6}, "the_broken_bond_in_PBE0-D3(BJ)": {"ligand": "OSiMe3", "distances_Å": {"Sb–O": 1.952}, "bond_order": 0.75, "relaxed_force_constant_N_per_m": 324, "ligand's_intrinsic_charge_e": -0.48, "ligand's_Bader_charge_e": -0.64, "electronic_energy_to_part_the_unrelaxed_fragments_kJ_per_mol": 335, "their_relaxation_afterwards_kJ_per_mol": {"the rest": 0, "the ligand": -3}}, "ceilings_on_the_rate": {"method": "A rough ceiling, as no path was searched: the equilibrium constant, times the rate at which the two products would rejoin if every collision of hard spheres 5 Å across did so, and at most kT/h. A barrier to rejoining, a change of spin or the need to line up makes the real rate lower, perhaps by powers of ten. It's the forward rate alone, in the high-pressure limit, so a small molecule at a reactor's pressure can be far slower, and a surface far faster. The rates aren't checked against measurements, and an error of 10 kJ/mol changes one 8-fold at 300 °C. The methods share their entropies, whose error can be tenfold too, and isn't in the spread.", "200 °C": {"log10_of_the_rate_per_s": {"ωB97M-V": -18.2, "PBE0-D3(BJ)": -17.1, "r²SCAN-D4": -16.2, "ωB97M(2)": -19.3, "CCSD(T)": -19.1}, "spread_across_methods_in_powers_of_ten": 3.0, "in_ωB97M-V": {"set_by": "the products' parting", "ΔH_kJ_per_mol": 330, "log10_of_the_prefactor_of_exp(−ΔH/RT)_per_s": 18.3}}, "300 °C": {"log10_of_the_rate_per_s": {"ωB97M-V": -11.8, "PBE0-D3(BJ)": -10.9, "r²SCAN-D4": -10.2, "ωB97M(2)": -12.7, "CCSD(T)": -12.5}, "spread_across_methods_in_powers_of_ten": 2.5, "in_ωB97M-V": {"set_by": "the products' parting", "ΔH_kJ_per_mol": 329, "log10_of_the_prefactor_of_exp(−ΔH/RT)_per_s": 18.2}}, "400 °C": {"log10_of_the_rate_per_s": {"ωB97M-V": -7.3, "PBE0-D3(BJ)": -6.5, "r²SCAN-D4": -5.9, "ωB97M(2)": -8.1, "CCSD(T)": -7.9}, "spread_across_methods_in_powers_of_ten": 2.1, "in_ωB97M-V": {"set_by": "the products' parting", "ΔH_kJ_per_mol": 328, "log10_of_the_prefactor_of_exp(−ΔH/RT)_per_s": 18.2}}}, "species": [{"species": "SbH2(OSiMe3)", "name": "dihydrido(trimethylsiloxo)antimony", "formula": "C3H11OSbSi", "spin": "singlet", "starts_relaxed": {"by the learned potential": 32, "by DFT, until clearly higher": 1}, "in_PBE0-D3(BJ)": {"bonds_to_the_centre": [{"ligand": "H", "count": 2, "distances_Å": {"Sb–H": 1.724}, "bond_order": 0.94, "relaxed_force_constant_N_per_m": 213, "ligand's_intrinsic_charge_e": -0.13}, {"ligand": "OSiMe3", "count": 1, "distances_Å": {"Sb–O": 1.952}, "bond_order": 0.75, "relaxed_force_constant_N_per_m": 324, "ligand's_intrinsic_charge_e": -0.48}], "angles_degrees": {"H–Sb–H": [90], "H–Sb–O": [96, 97]}, "centre's_charge_e": {"intrinsic": 0.74, "Bader": 1.34}, "dipole_moment_D": 0.81, "highest_filled_level_eV": -7.42, "orbital_gap_eV": 6.36, "zero_point_energy_kJ_per_mol": 337.5, "entropy_at_298_K_J_per_mol_K": 440, "strongest_harmonic_infrared_bands_[cm⁻¹,km/mol]": [[856, 97], [858, 106], [939, 577], [1273, 131], [1912, 371]], "atoms_Å": "Sb 0.000 0.000 0.000; H -0.196 -1.474 -0.873; H -0.681 -0.750 1.393; C -4.250 1.713 -1.263; Si -3.115 0.248 -1.060; C -3.764 -0.906 0.259; C -2.946 -0.677 -2.676; O -1.644 0.856 -0.614; H -3.862 2.403 -2.015; H -5.247 1.396 -1.579; H -4.351 2.260 -0.324; H -4.760 -1.269 -0.006; H -3.837 -0.400 1.224; H -3.118 -1.778 0.385; H -2.257 -1.519 -2.582; H -3.911 -1.074 -3.000; H -2.571 -0.020 -3.464"}}, {"species": "SbH2", "name": "antimony dihydride", "formula": "H2Sb", "spin": "doublet", "⟨S²⟩_in_ωB97M-V": 0.754, "starts_relaxed": {"by the learned potential": 8, "by DFT, until clearly higher": 3}, "in_PBE0-D3(BJ)": {"bonds_to_the_centre": [{"ligand": "H", "count": 2, "distances_Å": {"Sb–H": 1.712}, "bond_order": 0.99, "relaxed_force_constant_N_per_m": 225, "ligand's_intrinsic_charge_e": -0.09}], "angles_degrees": {"H–Sb–H": [90]}, "centre's_charge_e": {"intrinsic": 0.17, "Bader": 0.66}, "centre's_intrinsic_spin_population": 1.05, "dipole_moment_D": 0.24, "highest_filled_level_eV": -6.38, "orbital_gap_eV": 3.27, "zero_point_energy_kJ_per_mol": 28.4, "entropy_at_298_K_J_per_mol_K": 235, "strongest_harmonic_infrared_bands_[cm⁻¹,km/mol]": [[839, 34], [1955, 329]], "atoms_Å": "Sb 0.000 0.000 0.000; H -0.379 -0.362 1.630; H 1.387 -0.999 0.090"}}, {"species": "OSiMe3", "name": "trimethylsiloxyl radical", "formula": "C3H9OSi", "smiles": "C[Si](C)(C)[O]", "spin": "doublet", "⟨S²⟩_in_ωB97M-V": 0.754}], "run_times": ["search over shapes, conformers and spins, with the learned potential OrbMol-v2, 3 runs (3 to 17 atoms): 14 to 118 s each on 4 vCPUs (AMD EPYC).", "PBE0-D3(BJ) relaxations and vibrations, in the DFT code (17 atoms): 141 s on 8 vCPUs (AMD EPYC).", "single points in four functionals, with PBE0's charges and bond orders, in the DFT code (17 atoms): 107 s on 8 vCPUs (AMD EPYC).", "PBE0-D3(BJ) relaxations and vibrations, in the DFT code, 2 runs (3 to 14 atoms): 41 to 65 s each on 4 vCPUs (AMD EPYC).", "single points in four functionals, with PBE0's charges and bond orders, in the DFT code, 2 runs (3 to 14 atoms): 16 to 90 s each on 4 vCPUs (AMD EPYC).", "PBE0 single points without and with spin–orbit coupling, in the DFT code, 3 runs (3 to 17 atoms): 6 to 49 s each on 4 vCPUs (AMD EPYC).", "CCSD(T) in a triple-zeta basis, and MP2 in a quadruple-zeta one, in the DFT code, 2 runs (14 to 17 atoms): 166 to 172 s each on 16 vCPUs (AMD EPYC).", "CCSD(T) in a triple-zeta basis, and MP2 in a quadruple-zeta one, in the DFT code (3 atoms): 6 s on 4 vCPUs (AMD EPYC).", "PBE0-D3(BJ) single points of the two unrelaxed fragments, in the DFT code (14 atoms): 24 s on 4 vCPUs (AMD EPYC)."]}